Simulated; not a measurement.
{"formula": "TlMnNpTe3", "space_group": "P2_1/m", "property": "altermagnetism and spin splitting", "method": {"name": "r²SCAN+rVV10", "program": "dft", "known_error": "Its classing of a given order agreed with a second analysis for all 137 antiferromagnets in our tests, so it is as sure as the calculated order and structure."}, "notes": ["These values belong to the calculated collinear order, which may well not be the real one, and another order would have others.", "In the calculated order, spins are opposed in all of the Mn–Mn pairs at 3.10 Å and in all of the Mn–Np pairs at 3.78 Å. The real crystal's pattern can be another.", "The values leave out spin–orbit coupling.", "The remaining notes are on the crystal's structure and ground state.", "A partly filled 5f shell has several states in r²SCAN, and a calculation can end in one that is up to 0.1 eV per atom above the lowest, with another gap and another ranking of the magnetic orders.", "The moments on neptunium are the spins alone, without the orbital moment, which opposes the spin and is usually as large or larger. The real moments on neptunium, and their order, may be quite different, or they may vanish.", "With moments on an open 5f shell, the gap in r²SCAN+rVV10 was typically one to two thirds of HSE06's in our tests, both without spin–orbit coupling, which may narrow them.", "With spin–orbit coupling a gap in r²SCAN+rVV10 is usually too narrow, so it needn't be nearer the real one than the gap without.", "r²SCAN+rVV10 can choose the wrong magnetic order, or give one to a crystal that really has none."], "caution": "The crystal's structure or ground state is in some doubt; see the notes after the results.", "structure": {"cell": {"a": 9.509, "b": 4.467, "c": 10.064, "beta": 104.47}, "sites": [["Tl", "2e", 0.1956, 0.25, 0.2207], ["Mn", "2e", 0.0791, 0.25, 0.5971], ["Np", "2e", 0.6709, 0.25, 0.1459], ["Te", "2e", 0.1015, 0.25, 0.8696], ["Te", "2e", 0.5508, 0.25, 0.8267], ["Te", "2e", 0.7895, 0.25, 0.4766]], "relaxed_in": "r²SCAN+rVV10", "starting_structure": "a calculated one from the Alexandria database"}, "values": {"is_altermagnet": false, "largest_spin_moment_within_a_sphere_μB": 4.23}, "ground_state": {"method": "r²SCAN+rVV10", "program": "dft", "energy_above_hull_meV_per_atom": 18, "magnetic_order": "antiferromagnetic", "kind_of_order_is_decided_in_this_method": false}, "notes_on_the_results": {"notes": ["It isn't an altermagnet, since a translation takes one spin's atoms to the other's, which makes the two spins' bands the same at every k-point. None of the orders that were searched is one.", "The remaining notes are on the crystal's structure and ground state.", "The ground state's band edges weren't searched for again with spin–orbit coupling, so its gap with that may be too wide.", "Its orders lie further apart than couplings of spins could put them, mostly by their fillings of the 5f orbitals, so the order is in doubt."]}}